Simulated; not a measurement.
{"material": "amorphous SiO₂/largely crystalline HfO₂ with an oxide layer of 75% Ti and 25% Sr", "family": "dipole layers between amorphous silica and largely crystalline hafnia", "design": {"dopant": "Ti", "codopant": "Sr", "share": 25}, "added_cations_1e14_per_cm2": {"Sr": 1.81, "Ti": 5.44}, "method": "Learned potentials made this structure. NEP89 quenched the two films, and PET-MAD relaxed them, and then, with every mass set to 25 u, melted the middle of the stack at 5000 K, held it at 3200 K for 4.5 ps, cooled it to 1400 K in 9 ps and then to 100 K, and relaxed it. r²SCAN at 500 eV (PAW, Γ point, dipole correction) then relaxed it for up to 12 steps, towards 0.12 eV/Å. Atoms tagged 0 stayed where the potentials put them, and those tagged 2 moved as one body. The undoped stacks' and crystalline oxides' values were calculated beforehand in the DFT code, with the same PAW files. A threshold shift is the vacuum step of a blank, which is the same stack with a layer of HfO₂, less this stack's.", "check_against_measurements": "This method missed its check: for six elements, differences between mean shifts were 0.32 V off, where 0.25 was allowed and predicting no change gives 0.44. That supports a large change's direction, and not its size. The other quantities are unchecked. Measured with Sr alone, in other stacks: the most negative of five caps of unknown dose (Kirsch et al., Applied Physics Letters, 2008), whose shifts were 0.25 to 0.6 V in size (Sivasubramani et al., VLSI Symposium 2007). Measured with Ti alone, in other stacks: about +0.25 V for 1 nm of its oxide (Maeng et al., Applied Physics Letters 96, 082905, 2010).", "limits": "There is no silicon channel, gate metal or fixed charge, and the layer was put at the interface by hand. The potentials have no explicit long-range electrostatics. PET-MAD's energies favour large dipoles more than r²SCAN's do, so it probably exaggerates differences between layers. The slab's free faces can set its gap. The melt's height is fixed by an assumed volume for each oxide, which the added thickness mostly repeats.", "note": "This is one small glass. Its step scatters from glass to glass by 0.6 to 1.2 V, depending on the layer, so only the mean of many is a prediction. A state's shares are as the DFT code divides it among the atoms, and another division would give other shares.", "zero_of_the_shifts": "The blank only adds HfO₂ to HfO₂, which should shift nothing, yet its vacuum step lies 0.26 ± 0.05 V from that of the stack with no layer, for an unknown cause. So the zero of these shifts is unsure by about that much, and those from the blank were mostly more negative than the measured ones.", "threshold_shift_of_all_cells_V": {"mean": -0.443, "standard_error": 0.079, "cells": 128, "mean_from_the_stack_with_no_layer": -0.178}, "r2SCAN": {"vacuum_step_hafnia_less_silica_eV": -0.998, "slab_gap_eV": 2.77, "highest_filled_state_shares": {"O": 0.94, "Si": 0.03, "Hf": 0.01, "Sr": 0.01, "Ti": 0.0}, "lowest_empty_state_shares": {"O": 0.23, "Si": 0.0, "Hf": 0.08, "Sr": 0.0, "Ti": 0.69}, "threshold_shift_V": -0.526, "largest_force_left_eV_per_angstrom": 0.103, "dopants": {"Sr": {"effective_coordination_number": 4.46, "oxygen_bond_angstrom": 2.463, "share_of_its_oxygens_on_Si": 0.64, "share_of_its_oxygens_on_Hf": 0.45}, "Ti": {"effective_coordination_number": 4.24, "oxygen_bond_angstrom": 1.846, "share_of_its_oxygens_on_Si": 0.23, "share_of_its_oxygens_on_Hf": 0.69}}, "Si_O_Si_bridges": 41, "oxygens_on_one_Si": 13, "O_O_bonds": 0}, "structure_from_the_learned_potentials": {"cell_angstrom": [10.5, 10.5, 29.0], "elements": "O Si Si O O O Si O O O O Si O Si Si O Si Si O O O Si Si O O O O O O O O O Si O O O Si Si O O O Si O O O O Si O Si O Si O O O O Si O O Si Si O O Si Si O O Si O Si O O O Hf O O Hf O O Hf O O O Hf Hf Hf O O Hf O O Hf O O Hf O O O Hf O O O O O O Hf Hf O O O O O O O O O O O Hf Hf O O O O O O Hf Hf O O Hf O O Hf Hf Hf O O O O Hf O Hf Hf Hf O O O O Sr Sr O Ti Ti O O Ti Ti O Ti O O O Ti O O O", "tags": "1101111001111010111110111011011110010100000000110000011001111100100100001221221122211221221112221111111221112112122212211121221222112222211112211111111111111111111111", "positions_angstrom": [[1.917, 0.629, 11.354], [1.716, 8.145, 9.432], [0.545, 3.571, 8.85], [10.445, 2.557, 11.842], [10.498, 4.525, 10.009], [7.902, 2.336, 11.911], [5.169, 3.121, 13.689], [4.433, 6.752, 5.263], [5.133, 9.379, 5.759], [9.344, 0.775, 13.571], [4.813, 5.452, 9.498], [9.822, 5.799, 10.75], [6.55, 9.314, 12.96], [8.955, 9.348, 6.9], [5.412, 9.103, 11.779], [5.259, 4.156, 5.319], [1.161, 7.243, 12.79], [9.469, 0.34, 15.211], [1.48, 8.842, 12.622], [3.779, 1.308, 9.671], [8.867, 5.419, 11.99], [8.358, 6.497, 8.153], [2.554, 9.686, 11.77], [5.534, 3.38, 12.083], [1.328, 2.225, 9.311], [4.256, 7.725, 7.701], [8.971, 6.623, 9.632], [0.531, 6.741, 11.306], [6.817, 6.023, 8.077], [5.976, 1.839, 14.167], [5.62, 7.163, 14.48], [5.282, 7.611, 11.346], [5.272, 0.691, 9.475], [9.848, 2.943, 7.876], [9.446, 10.3, 8.114], [5.272, 9.781, 15.533], [4.066, 5.213, 5.697], [2.47, 1.877, 10.444], [5.896, 3.523, 7.73], [5.955, 1.586, 5.804], [10.474, 4.151, 5.587], [6.244, 3.152, 6.184], [1.408, 8.662, 7.937], [2.59, 8.597, 5.696], [10.284, 9.016, 5.974], [8.441, 7.936, 7.474], [6.706, 2.931, 11.029], [9.315, 0.466, 10.796], [6.064, 0.06, 6.418], [7.864, 3.404, 5.997], [1.165, 8.214, 6.404], [2.559, 4.74, 5.25], [1.379, 4.453, 7.753], [6.281, 1.871, 9.899], [2.598, 3.204, 11.337], [1.242, 4.994, 6.201], [0.971, 6.608, 6.233], [2.434, 6.672, 9.227], [9.275, 1.51, 12.157], [9.902, 10.111, 9.64], [5.703, 9.992, 10.433], [7.012, 4.232, 10.068], [9.262, 3.897, 6.661], [3.867, 6.323, 8.49], [2.765, 8.942, 10.316], [5.434, 0.229, 7.917], [4.122, 8.143, 6.102], [0.248, 8.846, 10.01], [6.134, 4.733, 8.791], [9.126, 5.378, 7.303], [7.634, 10.082, 6.261], [3.843, 5.244, 7.296], [3.828, 2.106, 18.427], [5.562, 7.645, 21.934], [5.561, 10.368, 21.74], [0.453, 2.232, 17.839], [9.062, 7.644, 21.932], [7.314, 5.158, 23.695], [5.77, 5.229, 19.329], [8.205, 5.377, 15.013], [9.064, 10.368, 21.741], [0.311, 2.717, 23.745], [9.062, 3.865, 23.322], [6.388, 5.77, 15.776], [7.543, 7.604, 18.118], [3.811, 5.159, 23.695], [9.06, 2.394, 21.932], [3.574, 10.041, 16.611], [3.811, 7.967, 23.747], [7.311, 2.717, 23.75], [9.147, 10.475, 19.662], [0.444, 1.152, 20.081], [9.363, 6.862, 18.154], [9.063, 9.114, 23.324], [0.312, 7.966, 23.747], [0.312, 10.409, 23.698], [7.085, 1.051, 20.121], [9.14, 5.363, 19.461], [2.037, 6.276, 18.076], [2.344, 3.171, 19.121], [7.101, 5.56, 17.758], [5.529, 7.848, 18.703], [7.648, 3.928, 19.721], [0.311, 5.159, 23.695], [2.062, 3.864, 23.322], [6.25, 1.145, 15.957], [2.201, 0.614, 17.956], [3.839, 0.891, 20.093], [7.312, 10.407, 23.697], [0.328, 6.171, 20.221], [10.467, 4.058, 18.644], [9.063, 5.118, 21.738], [0.349, 4.447, 13.81], [2.062, 10.367, 21.74], [5.562, 5.119, 21.739], [5.562, 2.394, 21.935], [1.829, 2.913, 16.547], [5.562, 3.865, 23.322], [7.311, 6.53, 22.221], [6.989, 2.563, 17.07], [4.021, 9.782, 12.415], [3.831, 5.973, 19.942], [2.062, 2.393, 21.932], [5.243, 0.294, 17.975], [3.812, 2.718, 23.748], [3.811, 1.278, 22.223], [1.879, 5.043, 19.577], [7.312, 7.966, 23.749], [2.061, 5.118, 21.739], [2.062, 9.114, 23.323], [8.986, 1.599, 18.528], [3.462, 8.884, 19.354], [0.311, 6.529, 22.221], [5.563, 9.115, 23.324], [0.31, 1.278, 22.222], [2.061, 7.645, 21.931], [3.812, 10.408, 23.698], [3.081, 8.156, 16.708], [1.264, 1.963, 13.94], [1.879, 10.095, 19.686], [0.158, 9.257, 19.165], [7.311, 1.279, 22.223], [3.811, 6.53, 22.221], [5.426, 9.741, 19.64], [5.602, 4.452, 14.492], [10.414, 7.095, 13.872], [2.407, 6.364, 13.14], [10.008, 1.558, 16.18], [4.519, 5.813, 12.417], [0.54, 7.588, 16.42], [3.551, 3.057, 13.862], [9.445, 5.518, 13.741], [1.334, 3.255, 12.81], [7.83, 10.497, 15.5], [7.546, 9.305, 19.2], [7.284, 2.422, 18.852], [3.694, 7.108, 18.108], [7.33, 7.755, 16.164], [6.493, 8.729, 14.696], [4.222, 1.8, 16.386], [2.57, 0.194, 15.155], [7.354, 6.463, 20.093], [2.602, 2.027, 15.183], [4.719, 5.759, 17.395], [10.26, 9.525, 15.542], [5.315, 3.274, 19.031]]}, "structure_after_r2SCAN": {"cell_angstrom": [10.5, 10.5, 29.0], "elements": "O Si Si O O O Si O O O O Si O Si Si O Si Si O O O Si Si O O O O O O O O O Si O O O Si Si O O O Si O O O O Si O Si O Si O O O O Si O O Si Si O O Si Si O O Si O Si O O O Hf O O Hf O O Hf O O O Hf Hf Hf O O Hf O O Hf O O Hf O O O Hf O O O O O O Hf Hf O O O O O O O O O O O Hf Hf O O O O O O Hf Hf O O Hf O O Hf Hf Hf O O O O Hf O Hf Hf Hf O O O O Sr Sr O Ti Ti O O Ti Ti O Ti O O O Ti O O O", "tags": "1101111001111010111110111011011110010100000000110000011001111100100100001221221122211221221112221111111221112112122212211121221222112222211112211111111111111111111111", "positions_angstrom": [[2.043, 0.634, 11.334], [1.728, 8.136, 9.428], [0.545, 3.571, 8.85], [10.507, 2.486, 11.806], [10.504, 4.512, 10.009], [7.98, 2.349, 11.896], [5.257, 2.995, 13.589], [4.433, 6.752, 5.263], [5.133, 9.379, 5.759], [9.419, 0.686, 13.519], [4.808, 5.432, 9.491], [9.864, 5.808, 10.727], [6.677, 9.205, 12.848], [8.955, 9.348, 6.9], [5.484, 9.034, 11.716], [5.259, 4.156, 5.319], [1.232, 7.221, 12.728], [9.602, 0.144, 15.122], [1.538, 8.825, 12.576], [3.885, 1.383, 9.668], [8.944, 5.393, 11.975], [8.358, 6.497, 8.153], [2.632, 9.668, 11.74], [5.566, 3.259, 11.98], [1.379, 2.241, 9.292], [4.256, 7.725, 7.701], [8.996, 6.627, 9.623], [0.595, 6.746, 11.238], [6.817, 6.023, 8.077], [6.102, 1.734, 14.068], [5.784, 7.02, 14.313], [5.338, 7.559, 11.227], [5.342, 0.696, 9.465], [9.848, 2.943, 7.876], [9.446, 10.3, 8.114], [5.412, 9.611, 15.378], [4.066, 5.213, 5.697], [2.54, 1.894, 10.409], [5.896, 3.523, 7.73], [5.955, 1.586, 5.804], [10.474, 4.151, 5.587], [6.244, 3.152, 6.184], [1.408, 8.662, 7.937], [2.59, 8.597, 5.696], [10.284, 9.016, 5.974], [8.441, 7.936, 7.474], [6.794, 2.889, 10.967], [9.296, 0.422, 10.789], [6.064, 0.06, 6.418], [7.864, 3.404, 5.997], [1.165, 8.214, 6.404], [2.559, 4.74, 5.25], [1.379, 4.453, 7.753], [6.442, 1.82, 9.825], [2.646, 3.218, 11.312], [1.242, 4.994, 6.201], [0.971, 6.608, 6.233], [2.434, 6.66, 9.214], [9.32, 1.463, 12.132], [9.894, 10.083, 9.631], [5.754, 9.992, 10.419], [7.042, 4.227, 10.046], [9.262, 3.897, 6.661], [3.867, 6.323, 8.49], [2.805, 8.944, 10.272], [5.434, 0.229, 7.917], [4.122, 8.143, 6.102], [0.276, 8.855, 10.011], [6.134, 4.733, 8.791], [9.126, 5.378, 7.303], [7.634, 10.082, 6.261], [3.843, 5.244, 7.296], [4.075, 1.866, 18.334], [5.8, 7.365, 21.803], [5.799, 10.088, 21.609], [0.681, 2.003, 17.747], [9.299, 7.364, 21.801], [7.551, 4.878, 23.564], [5.99, 5.023, 19.207], [8.312, 5.188, 14.95], [9.302, 10.088, 21.61], [0.549, 2.438, 23.614], [9.3, 3.585, 23.191], [6.482, 5.627, 15.656], [7.758, 7.359, 17.984], [4.049, 4.879, 23.564], [9.298, 2.114, 21.801], [3.738, 9.82, 16.491], [4.049, 7.687, 23.616], [7.549, 2.437, 23.62], [9.354, 10.246, 19.53], [0.669, 0.897, 19.96], [9.574, 6.61, 18.01], [9.301, 8.834, 23.193], [0.55, 7.687, 23.616], [0.55, 10.129, 23.567], [7.306, 0.797, 19.989], [9.387, 5.133, 19.347], [2.244, 6.053, 17.956], [2.578, 2.928, 18.986], [7.264, 5.355, 17.615], [5.75, 7.575, 18.631], [7.871, 3.712, 19.576], [0.548, 4.879, 23.564], [2.3, 3.584, 23.191], [6.387, 0.966, 15.827], [2.399, 0.415, 17.851], [4.078, 0.631, 19.972], [7.549, 10.127, 23.566], [0.568, 5.943, 20.089], [10.71, 3.824, 18.558], [9.301, 4.838, 21.607], [0.489, 4.338, 13.819], [2.3, 10.087, 21.609], [5.8, 4.839, 21.608], [5.8, 2.114, 21.804], [1.967, 2.75, 16.42], [5.8, 3.585, 23.191], [7.549, 6.25, 22.091], [7.175, 2.336, 16.96], [4.104, 9.703, 12.386], [4.045, 5.727, 19.811], [2.3, 2.113, 21.802], [5.451, 0.061, 17.834], [4.05, 2.438, 23.617], [4.049, 0.998, 22.092], [2.108, 4.801, 19.449], [7.55, 7.686, 23.618], [2.299, 4.838, 21.608], [2.3, 8.834, 23.192], [9.209, 1.4, 18.448], [3.67, 8.678, 19.136], [0.549, 6.249, 22.09], [5.8, 8.835, 23.193], [0.548, 0.999, 22.091], [2.299, 7.365, 21.8], [4.05, 10.128, 23.568], [3.28, 7.926, 16.547], [1.352, 1.785, 13.866], [2.085, 9.851, 19.552], [0.366, 9.042, 18.99], [7.549, 0.999, 22.093], [4.049, 6.25, 22.09], [5.66, 9.5, 19.495], [5.673, 4.34, 14.365], [10.49, 6.988, 13.798], [2.493, 6.364, 13.067], [10.197, 1.308, 16.115], [4.576, 5.738, 12.305], [0.745, 7.385, 16.303], [3.654, 2.872, 13.795], [9.56, 5.39, 13.709], [1.407, 3.132, 12.787], [7.964, 10.317, 15.407], [7.772, 9.07, 19.046], [7.504, 2.198, 18.732], [3.884, 6.892, 17.964], [7.456, 7.582, 16.052], [6.659, 8.569, 14.568], [4.366, 1.583, 16.288], [2.686, -0.018, 15.076], [7.605, 6.222, 19.964], [2.716, 1.821, 15.084], [4.896, 5.572, 17.209], [10.362, 9.298, 15.395], [5.524, 3.078, 18.912]]}, "run_times": ["melt and quench of 2 cells with the learned potential PET-MAD, 64 runs (166 atoms): 2,059 to 6,243 s each on 4 vCPUs (AMD EPYC, Intel Xeon).", "r²SCAN relaxation, 128 runs (166 atoms): 95 to 902 s each on 16 vCPUs (AMD EPYC, Intel Xeon).", "HSE06 single point, 4 runs (166 atoms): 474 to 616 s each on 16 vCPUs (AMD EPYC)."]}